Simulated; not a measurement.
{"formula": "NiVO4", "space_group": "C2/m", "property": "magnetic ground state among collinear orders", "method": {"name": "r²SCAN+U (U = 2.4 eV on Ni and 1 eV on V)", "program": "dft", "known_error": "On oxides and halides with a U in our tests, it told rightly whether a magnet has a net moment or is an antiferromagnet in 158 of 184, missed measured ordered moments by 0.3 μB on average, and gave an order to 10 of 11 that really have none."}, "notes": ["The moments are spins alone, and a site's is that within a sphere whose radius is about 0.4 of its atom's shortest bond.", "A label such as O1 counts that element's sites, in the structure's order.", "The polarisation is averaged over about 0.1 eV."], "caution": "Some of these results are doubtful; see the notes after them.", "structure": {"cell": {"a": 11.467, "b": 3.68, "c": 6.598, "beta": 106.67}, "sites": [["Ni", "4i", 0.2058, 0, 0.3141], ["V", "4i", 0.1039, 0, 0.7407], ["O", "4i", 0.0502, 0, 0.3488], ["O", "4i", 0.1393, 0, 0.9963], ["O", "4i", 0.2596, 0, 0.6487], ["O", "4i", 0.3674, 0, 0.3071]], "relaxed_in": "r²SCAN+U (U = 2.4 eV on Ni and 1 eV on V)", "starting_structure": "a calculated one from the Alexandria database"}, "values": {"magnetic_order": "ferromagnetic", "kind_of_order_is_decided_in_this_method": false, "net_moment_μB_per_formula_unit": 1.0, "magnetisation_T": 0.17, "site_moments_μB": {"Ni": 1.06, "V": 0.05, "O1": -0.04, "O3": -0.05, "O4": -0.09}, "spin_polarisation_at_fermi_level_percent": 100, "whole_band_gap_of_the_insulating_spin_eV": 2.41, "list_of_orders": [{"order": "parallel spins", "energy_meV_per_magnetic_atom": 0}, {"order": "spins opposed in none of the Ni–Ni pairs at 3.00 Å, none at 3.68 Å, all at 4.90 Å and none at 5.31 Å", "energy_meV_per_magnetic_atom": 1.8}, {"order": "spins opposed in none of the Ni–Ni pairs at 3.00 Å, none at 3.68 Å, all at 4.90 Å and all at 5.31 Å", "energy_meV_per_magnetic_atom": 2.2}, {"order": "spins opposed in none of the Ni–Ni pairs at 3.00 Å, none at 3.68 Å, none at 4.90 Å and all at 5.31 Å", "energy_meV_per_magnetic_atom": 2.3}, {"order": "spins opposed in half of the Ni–Ni pairs at 3.00 Å, all at 3.68 Å, half at 4.90 Å and all at 5.31 Å", "energy_meV_per_magnetic_atom": 17.6}]}, "ground_state": {"method": "r²SCAN+U", "program": "dft", "energy_above_hull_meV_per_atom": 125}, "notes_on_the_results": {"notes": ["By their coarse meshes of k-points, the list's energies can be several meV off.", "The magnetic order is undecided, since the lowest states are too close to rank with confidence. The values are for one of them. The pairs that O bridges at over 140° are Ni–O–Ni at 3.68 Å (155°).", "This is the lowest state found from 15 collinear starts. The list's distances and energies, per Ni, are from rougher runs with fewer k-points, on the structure relaxed from parallel spins. The list leaves out further states, from +7.0 up.", "The electrons with a U may settle in several states, and this is the lowest that a search found in this cell.", "It is a half-metal, with its gap in the minority spin.", "The crystal comes out as a metal with its U, which suits insulators: a U favours moments, and an order of charges or orbitals that would open a gap can be missed."]}}